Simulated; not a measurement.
{"formula": "AgAlO2", "space_group": "R3m", "property": "effective masses", "method": {"name": "r²SCAN without spin–orbit coupling or phonons, as the bare bands' conductivity masses, averaged over each edge's carriers at 300 K", "program": "The DFT code and BoltzTraP2 26.3.1", "known_error": "In our tests against HSE06 with spin–orbit coupling, r²SCAN's mean masses were 8% off for the electrons of 12 semiconductors and 13% off for the holes of nine, which were mostly too light."}, "notes": ["A carrier's mass is the harmonic mean over directions.", "The distance to the next band is the least at one k-point, among the states within 0.1 eV of the edge.", "Coordinates of k are in the reciprocal axes of the conventional cell.", "The remaining notes are on the crystal's structure and ground state.", "r²SCAN puts Cu's and Ag's filled d levels too high, so such a compound's gap is typically 0.8 to 1.5 eV too narrow, and can close."], "values": {"electron_mass_mₑ": 0.39, "electron_masses_by_direction_mₑ": {"in the ab plane": 0.55, "along c": 0.25}, "electron_density_of_states_mass_mₑ": 0.41, "effective_density_of_conduction_states_at_300_K_per_cm3": 6.5e+18, "conduction_bottom_at": "Γ", "distance_to_the_next_conduction_band_eV": "over 5", "hole_mass_mₑ": 1.6, "hole_masses_by_direction_mₑ": {"in the ab plane": 2.6, "along c": 0.88}, "hole_density_of_states_mass_mₑ": 4.9, "effective_density_of_valence_states_at_300_K_per_cm3": 2.8e+20, "valence_top_at": "zone-boundary point k = (0.5, 0, 0.5)", "distance_to_the_next_valence_band_eV": 0.85}, "structure": {"cell": {"a": 2.858, "c": 18.174}, "sites": [["Ag", "3a", 0, 0, 0], ["Al", "3a", 0, 0, 0.1627], ["O", "3a", 0, 0, 0.4405], ["O", "3a", 0, 0, 0.8809]], "relaxed_in": "r²SCAN", "starting_structure": "a calculated one from the Alexandria database"}, "ground_state": {"method": "r²SCAN", "program": "dft", "energy_above_hull_meV_per_atom": 80, "magnetic_order": "none"}, "notes_on_the_results": {"notes": ["Electrons, whose edge lies at Γ: 0.55 mₑ in the ab plane and 0.25 along c, with a harmonic mean of 0.39. Their density-of-states mass, with all bands and valleys, is 0.41 mₑ. At the edge's own wavevector, the next band lies 6.40 eV higher. Among the states within 0.1 eV of the edge, that vertical distance falls to about 6.18 eV.", "The remaining notes are on the crystal's structure and ground state.", "The crystal lies 80 meV per atom above another structure of this formula, a measured one (COD 1509232) in space group P6_3/mmc."]}, "run_times": {"this_property": ["r²SCAN single point with band energies, 5 runs (4 atoms, 256 k-points): from 6 s (bands at 144 k-points) to 11 s (bands at 320 k-points) on 4 vCPUs (AMD EPYC), summing to 38 s.", "BoltzTraP2, band interpolation and Boltzmann transport (4 atoms, 2 bands, 617 irreducible k-points): 19 s on 4 vCPUs (Intel Xeon).", "Together these used 3.8 vCPU-minutes."]}}